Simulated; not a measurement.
{"material": "YC₂ on SiGe(001)", "family": "metallic compounds on silicon and germanium", "design": {"semiconductor": "SiGe", "face": "(001)", "contact": "YC2"}, "name": "YC₂ on SiGe(001)", "semiconductor": "SiGe", "semiconductor_face": "(001)", "contact": "YC2", "contact_structure": "relaxed from COD 1532420", "contact_space_group": "I4/mmm", "spin": "none, so any magnetic order is left out", "terminating_element": null, "segregated_element": null, "method": "Periodic cells of alternating semiconductor and contact, each with two interfaces and its own orientation of the contact, which takes the strain. The learned potential PET-MAD chose each cell's endings and arrangement. Our DFT code then relaxed all but the semiconductor's middle in r²SCAN (PAW, 480 eV). A barrier joins r²SCAN's Fermi level to the bulk's HSE06 band edges through the electrostatic potential in that middle, with spin–orbit coupling in the valence edge. It and the interface energy are means of the cell's two interfaces. The interface energy is against the bulk semiconductor and the strained contact, whose strain energy is the learned potential's, at the chemical potentials given, which are in the middle of any range that is left free, and against the pure element for any added atoms. That with no reservoir has each cell at the potentials that favour it least, of those that the two crystals allow. A relaxation has settled once its forces are under 0.12 eV/Å and the next step promises under 0.03 eV, or once they are under 0.35 eV/Å and two steps have gained under 0.03 eV.", "check_against_measurements": {"summary": "This method failed its comparison with measurements on such contacts. Against published barriers of 12 compound contacts on Si and Ge, half of them sputtered nitrides and most with one reading, it was 0.30 eV off (root mean square). The difference between two contacts was 0.36 eV off, which is worse than the 0.26 eV of predicting none, and had the right sign in only 7 of 18 pairs that differ by 0.2 eV or more. Three of the nitrides, including the worst miss, had an amorphous layer at the interface, which the calculation lacks, but it fails without them too. SiGe and interface energies are unchecked. So these values are this method's, and aren't known to be a real contact's.", "properties": {}}, "notes": ["every interface is clean and at 0 K; the search lets the outer 3 to 4 Å of each crystal mix, which for a reactive metal can take up most or all of the contact, as that may be only 11 Å thick", "the search is short and can miss the lowest arrangement, and the barriers have no image lowering or band bending", "the k-mesh is shifted to leave out the zone's centre, so states at a band's very edge aren't sampled; a negative barrier means that the Fermi level lies in the band, and its size is rough", "VASP supplied the band edges' small steps from the k-mesh to the true extrema, and the spin–orbit shift", "SiGe is an ordered crystal, which stands for the alloy with equal parts"], "caution": "Some of these results are doubtful; see the notes after them.", "electron_barrier_eV": 0.24, "hole_barrier_eV": 0.8, "hse06_band_gap_eV": 1.03, "interface_energy_J_per_m2": -0.16, "interface_energy_with_no_reservoir_J_per_m2": 0.38, "values_are": "means over the cells", "cells_without_a_result": 0, "barrier_standard_error_eV": 0.14, "barrier_standard_error_is": "from the 0.14 eV by which such a contact's cells usually scatter", "chemical_potentials_against_the_elements_eV": {"Si": 0.01, "Ge": 0.01, "Y": -0.68, "C": -0.33}, "cells": [{"contact_face": "(001)", "contact_strains_percent": [6.7, 6.7], "area_angstrom2": 61.5, "formula": "C28Ge36Si32Y20", "electron_barrier_eV": 0.24, "hole_barrier_eV": 0.8, "interface_energy_J_per_m2": -0.16, "k_mesh": [4, 4, 1], "largest_force_eV_per_angstrom": 0.067, "relaxation_settled": true, "thickest_mixed_layer_angstrom": 0.0, "contact_atoms": 48, "contact_atoms_over_3.6_angstrom_from_the_semiconductors": 36, "structure_from_the_learned_potential": {"lattice_angstrom": [[7.841, 0.0, 0.0], [0.0, 7.841, 0.0], [-3.923, 3.96, 36.838]], "species": ["Y", "Y", "Y", "Y", "C", "C", "C", "C", "C", "C", "Y", "Y", "Y", "Y", "Ge", "Ge", "Ge", "Ge", "Si", "Si", "Si", "Si", "Ge", "Ge", "Ge", "Ge", "Si", "Si", "Si", "Si", "Ge", "Ge", "Ge", "Ge", "Si", "Si", "Si", "Si", "Ge", "Ge", "Ge", "Ge", "Si", "Si", "Si", "Si", "Ge", "Ge", "Ge", "Ge", "Si", "Si", "Si", "Si", "Ge", "Ge", "Ge", "Ge", "Si", "Si", "Si", "Si", "Ge", "Ge", "Ge", "Ge", "Si", "Si", "Si", "Si", "Ge", "Ge", "Ge", "Ge", "Si", "Si", "Si", "Si", "Ge", "Ge", "Ge", "Ge", "Y", "Y", "Y", "Y", "C", "C", "C", "C", "C", "C", "Y", "Y", "Y", "Y", "C", "C", "C", "C", "C", "C", "C", "C", "Y", "Y", "Y", "Y", "C", "C", "C", "C", "C", "C", "C", "C"], "cartesian_positions_angstrom": [[3.926, 1.956, -14.806], [0.005, 1.949, -14.806], [3.92, 5.88, -14.524], [-0.001, 5.866, -14.523], [5.884, 3.827, -14.048], [1.964, 3.828, -14.048], [5.884, 0.097, -14.051], [1.961, 0.097, -14.051], [3.917, 5.916, -12.12], [7.838, 5.86, -12.12], [5.903, 4.164, -11.742], [1.947, 4.165, -11.742], [1.978, 7.605, -11.745], [5.865, 7.604, -11.745], [3.924, 1.97, -10.787], [7.845, 1.959, -10.787], [3.926, 5.82, -10.196], [7.846, 5.95, -10.195], [1.965, 1.966, -9.265], [5.885, 1.965, -9.265], [5.886, 5.887, -8.876], [1.966, 5.888, -8.876], [5.883, 0.114, -7.642], [1.96, 3.819, -7.642], [5.884, 3.818, -7.642], [1.966, 0.115, -7.642], [3.921, 3.899, -6.247], [3.923, 0.026, -6.246], [0.0, 3.898, -6.246], [0.003, 0.025, -6.247], [3.921, 5.881, -4.852], [3.921, 1.96, -4.852], [0.0, 5.881, -4.852], [0.0, 1.96, -4.852], [5.881, 1.96, -3.465], [5.881, 5.881, -3.465], [1.96, 1.96, -3.465], [1.96, 5.881, -3.465], [5.881, 3.921, -2.079], [5.881, 0.0, -2.079], [1.96, 3.921, -2.079], [1.96, 0.0, -2.079], [0.0, 0.0, -0.693], [0.0, 3.921, -0.693], [3.921, 0.0, -0.693], [3.921, 3.921, -0.693], [0.0, 1.96, 0.693], [0.0, 5.881, 0.693], [3.921, 1.96, 0.693], [3.921, 5.881, 0.693], [1.96, 5.881, 2.079], [1.96, 1.96, 2.079], [5.881, 5.881, 2.079], [5.881, 1.96, 2.079], [1.96, 0.0, 3.465], [1.96, 3.921, 3.465], [5.881, 0.0, 3.465], [5.881, 3.921, 3.465], [3.921, 3.921, 4.852], [3.921, 0.0, 4.852], [7.841, 3.921, 4.852], [7.841, 0.0, 4.852], [3.92, 5.88, 6.275], [3.92, 1.959, 6.209], [7.84, 5.88, 6.275], [7.841, 1.959, 6.21], [5.879, 1.954, 7.578], [1.959, 1.954, 7.578], [1.959, 5.874, 7.699], [5.879, 5.874, 7.699], [5.88, 3.839, 9.025], [5.879, 0.066, 9.025], [1.958, 0.066, 9.025], [1.959, 3.839, 9.026], [7.839, 3.696, 10.458], [3.917, 0.206, 10.458], [3.919, 3.696, 10.458], [7.838, 0.206, 10.458], [3.91, 5.869, 11.518], [7.825, 5.869, 11.518], [3.909, 1.95, 12.228], [7.83, 1.95, 12.228], [5.872, 7.576, 13.105], [1.951, 7.575, 13.104], [1.954, 4.162, 13.104], [5.874, 4.161, 13.105], [0.002, 5.867, 13.467], [3.92, 5.867, 13.467], [5.877, 0.077, 15.414], [5.876, 3.815, 15.412], [1.957, 0.078, 15.414], [1.955, 3.814, 15.412], [3.919, 5.87, 15.882], [-0.003, 5.87, 15.882], [0.001, 1.951, 16.177], [3.922, 1.951, 16.177], [5.882, 3.838, 16.704], [5.884, 0.089, 16.707], [1.962, 3.838, 16.704], [1.964, 0.089, 16.707], [3.921, 5.888, 18.364], [3.922, 1.967, 18.545], [0.001, 5.887, 18.364], [0.002, 1.968, 18.545], [1.963, 7.854, 19.1], [1.964, 3.931, 19.098], [5.884, 7.854, 19.1], [5.884, 3.931, 19.098], [3.924, 5.902, 19.657], [3.923, 1.982, 19.837], [0.003, 5.902, 19.657], [0.002, 1.985, 19.837], [1.961, 7.78, 21.496], [1.966, 4.038, 21.493], [5.884, 7.78, 21.496], [5.884, 4.038, 21.493]]}, "structure_relaxed_in_r2scan": {"lattice_angstrom": [[7.841, 0.0, 0.0], [0.0, 7.841, 0.0], [-3.915, 3.946, 36.876]], "species": ["Y", "Y", "Y", "Y", "C", "C", "C", "C", "C", "C", "Y", "Y", "Y", "Y", "Ge", "Ge", "Ge", "Ge", "Si", "Si", "Si", "Si", "Ge", "Ge", "Ge", "Ge", "Si", "Si", "Si", "Si", "Ge", "Ge", "Ge", "Ge", "Si", "Si", "Si", "Si", "Ge", "Ge", "Ge", "Ge", "Si", "Si", "Si", "Si", "Ge", "Ge", "Ge", "Ge", "Si", "Si", "Si", "Si", "Ge", "Ge", "Ge", "Ge", "Si", "Si", "Si", "Si", "Ge", "Ge", "Ge", "Ge", "Si", "Si", "Si", "Si", "Ge", "Ge", "Ge", "Ge", "Si", "Si", "Si", "Si", "Ge", "Ge", "Ge", "Ge", "Y", "Y", "Y", "Y", "C", "C", "C", "C", "C", "C", "Y", "Y", "Y", "Y", "C", "C", "C", "C", "C", "C", "C", "C", "Y", "Y", "Y", "Y", "C", "C", "C", "C", "C", "C", "C", "C"], "cartesian_positions_angstrom": [[3.923, 1.959, -14.808], [0.002, 1.957, -14.808], [3.919, 5.88, -14.577], [-0.002, 5.878, -14.577], [5.877, 3.819, -14.09], [1.964, 3.819, -14.09], [5.885, 0.101, -14.092], [1.957, 0.101, -14.092], [3.919, 5.909, -12.167], [7.84, 5.855, -12.167], [5.888, 4.135, -11.792], [1.954, 4.135, -11.792], [1.967, 7.628, -11.794], [5.874, 7.628, -11.794], [3.92, 1.942, -10.724], [7.841, 1.979, -10.724], [3.921, 5.837, -10.251], [7.842, 5.925, -10.251], [1.96, 1.96, -9.217], [5.881, 1.96, -9.216], [5.881, 5.883, -8.899], [1.96, 5.882, -8.898], [5.882, 0.084, -7.642], [1.961, 3.838, -7.643], [5.88, 3.838, -7.643], [1.96, 0.084, -7.642], [3.92, 3.897, -6.247], [3.92, 0.024, -6.247], [-0.0, 3.897, -6.248], [-0.0, 0.024, -6.246], [3.921, 5.881, -4.852], [3.921, 1.96, -4.852], [0.0, 5.881, -4.852], [0.0, 1.96, -4.852], [5.881, 1.96, -3.465], [5.881, 5.881, -3.465], [1.96, 1.96, -3.465], [1.96, 5.881, -3.465], [5.881, 3.921, -2.079], [5.881, 0.0, -2.079], [1.96, 3.921, -2.079], [1.96, 0.0, -2.079], [0.0, 0.0, -0.693], [0.0, 3.921, -0.693], [3.921, 0.0, -0.693], [3.921, 3.921, -0.693], [0.0, 1.96, 0.693], [0.0, 5.881, 0.693], [3.921, 1.96, 0.693], [3.921, 5.881, 0.693], [1.96, 5.881, 2.079], [1.96, 1.96, 2.079], [5.881, 5.881, 2.079], [5.881, 1.96, 2.079], [1.96, 0.0, 3.465], [1.96, 3.921, 3.465], [5.881, 0.0, 3.465], [5.881, 3.921, 3.465], [3.921, 3.921, 4.852], [3.921, 0.0, 4.852], [7.841, 3.921, 4.852], [7.841, 0.0, 4.852], [3.921, 5.88, 6.282], [3.921, 1.96, 6.204], [7.841, 5.88, 6.282], [7.841, 1.96, 6.204], [5.881, 1.957, 7.569], [1.96, 1.957, 7.568], [1.96, 5.877, 7.71], [5.881, 5.877, 7.71], [5.882, 3.839, 9.034], [5.882, 0.074, 9.034], [1.961, 0.074, 9.033], [1.962, 3.839, 9.034], [7.842, 3.714, 10.452], [3.921, 0.197, 10.451], [3.921, 3.714, 10.452], [7.842, 0.196, 10.452], [3.91, 5.876, 11.548], [7.83, 5.875, 11.548], [3.918, 1.955, 12.166], [7.838, 1.955, 12.166], [5.876, 7.581, 13.116], [1.955, 7.581, 13.117], [1.956, 4.168, 13.116], [5.876, 4.168, 13.116], [0.002, 5.874, 13.497], [3.922, 5.877, 13.497], [5.881, 0.074, 15.428], [5.88, 3.83, 15.425], [1.96, 0.074, 15.428], [1.96, 3.831, 15.425], [3.918, 5.874, 15.895], [-0.001, 5.872, 15.895], [0.002, 1.959, 16.162], [3.922, 1.961, 16.162], [5.884, 3.863, 16.718], [5.879, 0.057, 16.72], [1.959, 3.863, 16.718], [1.963, 0.057, 16.72], [3.922, 5.885, 18.39], [3.923, 1.969, 18.525], [0.002, 5.891, 18.39], [0.002, 1.966, 18.525], [1.965, 7.881, 19.101], [1.964, 3.904, 19.098], [5.884, 7.881, 19.101], [5.886, 3.904, 19.098], [3.925, 5.895, 19.683], [3.923, 1.974, 19.822], [0.004, 5.897, 19.683], [0.002, 1.976, 19.822], [1.964, 7.806, 21.494], [1.965, 3.995, 21.492], [5.886, 7.806, 21.494], [5.883, 3.995, 21.492]]}}], "notes_on_the_results": {"notes": ["a negative interface energy may mean that the two crystals gain by reacting, or may come from where a free chemical potential was put in its range. The barrier is that of the arrangements found, and another search could give a different one", "the search could add or remove atoms at the chemical potentials given, as if from a reservoir, and the interface energy includes what that gained; had the two crystals been their only source, with pure elements left over, the same cells would give 0.38 J/m², or less if those elements reacted in turn"]}, "run_times": ["structure search with the learned potential PET-MAD, 4 runs (116 to 201 atoms): 579 to 955 s each on 16 vCPUs (AMD EPYC).", "r²SCAN relaxation in our DFT code (116 atoms): 64 s on 16 vCPUs (AMD EPYC).", "r²SCAN single point in our DFT code (116 atoms): 251 s on 16 vCPUs (AMD EPYC)."]}